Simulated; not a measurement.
{"formula": "Cs3NaAg2Bi2", "space_group": "Pm", "property": "spin–orbit splittings at the band edges", "method": {"name": "r²SCAN with spin–orbit coupling", "program": "dft", "known_error": "In our tests on 11 semiconductors with no atom heavier than tellurium, r²SCAN's split-off energies were typically 5% under the measured ones (in Carrier and Wei, arXiv:cond-mat/0403409), while its gaps are usually too narrow, and its spin splittings have had only one test against measurement (Sakano et al., arXiv:1205.3005)."}, "notes": ["The bands, and so the gap, were made self-consistent with spin–orbit coupling, with no atom moved.", "Coordinates of k are in the reciprocal axes of the conventional cell.", "The remaining notes are on the crystal's structure and ground state.", "With spin–orbit coupling a gap in r²SCAN+rVV10 is usually too narrow, so it needn't be nearer the real one than the gap without."], "caution": "The crystal's structure or ground state is in some doubt; see the notes after the results.", "values": {"r²SCAN_gap_without_the_coupling_eV": 1.09, "r²SCAN_gap_with_the_coupling_eV": 0.76, "valence_top_at": "near k = (0.42, 0.5, −0.08)", "conduction_bottom_at": "near k = (0, 0.02, 0)", "valence_spin_splitting_meV": 150, "valence_spin_splitting_coefficient_α_eV_Å": 1.3, "conduction_spin_splitting_meV": 35, "conduction_spin_splitting_coefficient_α_eV_Å": 0.84}, "structure": {"cell": {"a": 6.752, "b": 6.307, "c": 7.613, "beta": 103.29}, "sites": [["Cs", "1a", 0, 0, 0], ["Cs", "1a", 0.3778, 0, 0.6807], ["Cs", "1b", 0.126, 0.5, 0.3522], ["Na", "1b", 0.7357, 0.5, 0.6438], ["Ag", "2c", 0.5721, 0.2344, 0.2018], ["Bi", "1a", 0.8252, 0, 0.4727], ["Bi", "1b", 0.3874, 0.5, 0.9246]], "relaxed_in": "r²SCAN+rVV10", "starting_structure": "a calculated one from the Open Quantum Materials Database"}, "ground_state": {"method": "r²SCAN+rVV10", "program": "dft", "energy_above_hull_meV_per_atom": 46, "magnetic_order": "none"}, "notes_on_the_results": {"notes": ["Without the coupling, neither edge is a threefold level that lies clear of the other bands, so no split-off energy is given.", "Spins at the valence edge: the band's two branches lie 154 meV apart. The edge lies 0.118 Å⁻¹ from the zone-boundary point k = (0.5, 0.5, 0), where time reversal makes them meet, and 77 meV higher than the band there. Near that point they part by 2αk, with a linear coefficient α of 1.29 eV Å roughly along [2 0 3], 0.62 along [0 1 0], and next to nothing at right angles to both. The spins circle round the point at right angles to k, in Rashba's pattern. Their component along any one axis makes up at most 82% of their squared length, with each direction of k weighted by its splitting squared. Rashba's pattern makes up 87% of the spins' squared length, with the same weights.", "Spins at the conduction edge: the band's two branches lie 35 meV apart. The edge lies 0.021 Å⁻¹ from Γ, where time reversal makes them meet, and 10 meV lower than the band there. Near Γ they part by 2αk, with a linear coefficient α of 0.84 eV Å along [0 1 0], 0.65 along [3 0 2], and next to nothing at right angles to both. The spins circle round the point at right angles to k, in Rashba's pattern. Their component along any one axis makes up at most 61% of their squared length, with each direction of k weighted by its splitting squared. Rashba's pattern makes up 92% of the spins' squared length, with the same weights.", "The remaining notes are on the crystal's structure and ground state.", "At its size, the gap in r²SCAN+rVV10 is typically 20 to 40% too narrow, by our tests, and can be under half the real one."]}, "run_times": {"this_property": ["r²SCAN single point, 2 runs (8 atoms): 20 s (30 k-points) and 38 s (120 k-points) on 4 vCPUs (Intel Xeon).", "r²SCAN single point with band energies (8 atoms, 30 k-points, bands at 88 k-points): 16 s on 16 vCPUs (Intel Xeon).", "r²SCAN single point with band energies, 2 runs (8 atoms, 30 k-points): 14 s (bands at 9 k-points) and 27 s (bands at 39 k-points) on 4 vCPUs (Intel Xeon).", "r²SCAN+SOC single point with band energies (8 atoms, 30 k-points, with a search for the band edges over many further k-points): 82 s on 16 vCPUs (Intel Xeon).", "Together these used 33 vCPU-minutes."]}}